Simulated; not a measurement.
{"formula": "Cu3GeO2(PO4)2", "space_group": "P2_1/m", "property": "relaxed structure and formation energy", "method": {"name": "r²SCAN", "program": "dft", "known_error": "On oxides and halides in our tests, it missed measured formation enthalpies by 0.07 eV per atom and volumes by 1% on average. Its competing phases and elements may have used any of our builds. Put on one zero, their energies agreed within 0.13 meV per atom in nine of ten, but about one magnetic run in fifty ended in another state."}, "notes": ["A learned potential took the relaxation's first steps, and DFT finished it. No distortion of lower symmetry was looked for, except any that an order of spins or orbitals brings, so the crystal may be unstable against one.", "The hull is built from a list of measured and predicted phases of these elements, in the same method. Most of those were relaxed by a learned potential and then loosely by DFT, which in a few left the potential's cell as it was.", "In our tests the cohesive energies of 22 transition metals missed by 0.4 eV per atom on average, and a compound carries its elements' errors in proportion.", "A label such as Cu1 counts that element's sites, in the structure's order.", "Our list of phases has no other structure of this formula, so none was compared.", "Its gap is called direct or indirect in the zone of the magnetic cell, which is twice as large as the crystal's primitive cell and folds its bands.", "r²SCAN can choose the wrong magnetic order, or give one to a crystal that really has none."], "caution": "Some of these results are doubtful; see the notes after them.", "values": {"formation_energy_eV_per_atom": -1.679, "energy_above_hull_meV_per_atom": 17, "cohesive_energy_eV_per_atom": 4.85, "band_gap_eV": 1.56, "gap_is_direct": false, "least_direct_gap_eV": 1.59, "density_g_per_cm3": 4.47, "volume_Å3_per_atom": 11.26, "magnetic_order": "antiferromagnetic", "kind_of_order_is_decided_in_this_method": true, "net_moment_μB_per_formula_unit": 0.0, "dimensions_of_bonding": 3, "is_polar": false, "nearest_neighbours_Å": {"P–O": 1.52, "Ge–O": 1.73, "Cu–O": 1.91}, "neighbours": {"Cu1": "6 O (2 at 1.93, 2 at 1.96 and 2 at 2.76 Å) [CuO₄ square, angles 83 to 97°]", "Cu2": "6 O (4 at 1.91 to 1.99 and 2 at 2.50 to 2.63 Å)", "Ge": "4 O (3 at 1.73 and 1 at 1.80 Å) [GeO₄ tetrahedron, angles 100 to 114°]", "P1 and P2": "4 O at 1.52 to 1.59 Å", "O1 and O4": "1 P at 1.54 to 1.55 Å and 2 Cu at 1.99 Å", "O2": "1 P at 1.56 Å and 1 Ge at 1.73 Å (P–O–Ge 159°)", "O3": "1 P at 1.59 Å, 1 Ge at 1.80 Å (P–O–Ge 116°) and 2 Cu at 2.76 Å", "O5": "1 Ge at 1.73 Å and 2 Cu at 1.93 and 1.96 Å", "O6 and O7": "1 P at 1.52 Å and 2 Cu (1 at 1.91 to 1.93 and 1 at 2.50 to 2.63 Å)"}, "shortest_distances_of_other_pairs_Å": {"Cu–Cu": 3.06, "Cu–Ge": 3.25}, "lowest_mixture_of_other_formulas": [{"formula": "Cu3(PO4)2", "space_group": "P-1", "share_of_atoms": 0.812, "formation_energy_eV_per_atom": -1.667, "structure_is_from": "the Materials Project"}, {"formula": "GeO2", "space_group": "P4_2/mnm", "share_of_atoms": 0.188, "formation_energy_eV_per_atom": -1.818, "structure_is_from": "the Materials Project"}], "energy_above_that_mixture_meV_per_atom": 17}, "structure": {"cell": {"a": 4.665, "b": 8.295, "c": 9.607, "beta": 104.33}, "sites": [["Cu", "2a", 0, 0, 0], ["Cu", "4f", 0.0562, 0.0656, 0.3326], ["Ge", "2e", 0.313, 0.25, 0.8235], ["P", "2e", 0.5032, 0.25, 0.1323], ["P", "2e", 0.5927, 0.25, 0.5464], ["O", "2e", 0.2967, 0.25, 0.43], ["O", "2e", 0.52, 0.25, 0.6966], ["O", "2e", 0.605, 0.25, 0.9859], ["O", "2e", 0.7947, 0.25, 0.2501], ["O", "4f", 0.1129, 0.0749, 0.8271], ["O", "4f", 0.232, 0.5984, 0.4657], ["O", "4f", 0.325, 0.0978, 0.1387]], "relaxed_in": "r²SCAN", "before_relaxation": {"source": "a calculated one from the Materials Project", "space_group": "P2_1/m", "cell": {"a": 4.693, "b": 8.4, "c": 9.661, "beta": 103.89}, "sites": [["Cu", "2a", 0, 0, 0], ["Cu", "4f", 0.0532, 0.0646, 0.3345], ["Ge", "2e", 0.3159, 0.25, 0.8227], ["P", "2e", 0.5004, 0.25, 0.1321], ["P", "2e", 0.5959, 0.25, 0.5436], ["O", "2e", 0.3015, 0.25, 0.4278], ["O", "2e", 0.5252, 0.25, 0.6947], ["O", "2e", 0.6064, 0.25, 0.9857], ["O", "2e", 0.7895, 0.25, 0.2501], ["O", "4f", 0.1147, 0.0745, 0.8261], ["O", "4f", 0.2286, 0.5988, 0.4695], ["O", "4f", 0.3226, 0.0981, 0.1391]]}}, "notes_on_the_results": {"notes": ["Through its 6 O, Cu1 shares edges with 2 Cu, and corners with 2 Cu (Cu–O–Cu 98°), 4 Ge and 4 P. Through its 6 O, Cu2 shares edges with 3 Cu, and corners with 1 Ge and 5 P. Through its 4 O, Ge shares corners with 6 Cu and 2 P. Through its 4 O, P1 shares corners with 8 Cu and 1 Ge. Through its 4 O, P2 shares corners with 6 Cu and 1 Ge.", "The formation energy is relative to fcc Cu, diamond Ge, black P (measured enthalpies usually start from red P or else from white P, which lies higher) and O₂ molecules.", "The relaxed crystal is itself among the listed phases, one from the Materials Project, and the Materials Project or the COD lists a sample in its space group.", "Without a U, the gap in r²SCAN of a compound with moments on an open d shell can be several times too narrow."]}, "run_times": {"relaxation_and_ground_state": ["The learned potential PET-MAD, first guess at the structure, which DFT may not use (32 atoms): 15 s on 4 vCPUs (AMD EPYC).", "r²SCAN single point, 34 runs: from 7 s (32 atoms, 54 k-points, light settings) to 36 s (64 atoms, 60 k-points, spin-polarised) on 16 vCPUs, summing to 12 min.", "r²SCAN relaxation, 2 runs (spin-polarised, 7 steps): 36 s (32 atoms, 48 k-points) and 41 s (64 atoms, 18 k-points) on 16 vCPUs (AMD EPYC).", "r²SCAN single point with band energies, 3 runs (64 atoms, 60 k-points, spin-polarised): from 44 s (bands at 10 k-points) to 1.9 min (bands at 47 k-points) on 16 vCPUs (AMD EPYC), summing to 3.9 min.", "Together these used 4.5 vCPU-hours."]}}